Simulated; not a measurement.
{"formula": "SrGeRuO6", "space_group": "P-31c", "property": "electronic permittivity and Born charges", "method": {"name": "HSE06 perturbation theory, with the ions held, on the structure from r²SCAN, in its magnetic order and averaged over that order's domains", "program": "dft", "known_error": "In our tests of HSE06 on 15 magnetic insulators, beside four in which it gave no value or didn't finish, the electronic permittivity was typically 6% from the measured one, and no crystal's mean error was much over 10%, except in two compounds of Eu, whose values were 20 and 51% too high, but no tested crystal had a moment on a 4d or 5d metal."}, "notes": ["The indices and the reflectance, at normal incidence, hold well below the gap and above the vibrations, and the polarisability is by Clausius and Mossotti's relation. A single permittivity is a mean over directions, and the single index and the reflectance follow from the mean electronic permittivity. The principal indices are listed lowest first, and the birefringence is their spread.", "Tensors have x along a and y in the plane of a and b, and a Born tensor is that of the atom at its site's listed position, with a row for each direction of the field.", "The structure's stability wasn't tested in HSE06.", "The remaining notes are on the crystal's structure and ground state.", "r²SCAN can choose the wrong magnetic order, or give one to a crystal that really has none."], "caution": "Some of these results are doubtful; see the notes after them.", "structure": {"cell": {"a": 5.073, "c": 10.736}, "sites": [["Sr", "2b", 0, 0, 0], ["Ge", "2c", "1/3", "2/3", 0.25], ["Ru", "2d", "2/3", "1/3", 0.25], ["O", "12i", 0.0026, 0.3878, 0.1505]], "relaxed_in": "r²SCAN", "starting_structure": "a calculated one from the Alexandria database"}, "values": {"electronic_permittivity": 4.84, "refractive_index": 2.2, "principal_refractive_indices": [1.85, 2.355, 2.355], "birefringence": 0.505, "reflectance_below_the_gap": 0.141, "electronic_polarisability_Å3_per_formula_unit": 16.0, "electronic_permittivity_tensor": [[5.54, 0, 0], [0, 5.54, 0], [0, 0, 3.42]], "born_charges_e": [{"site": "Sr", "mean": 2.87, "tensor": [[2.48, -0.42, 0], [0.42, 2.48, 0], [0, 0, 3.63]]}, {"site": "Ge", "mean": 4.2, "tensor": [[5.84, 0, 0], [0, 5.84, 0], [0, 0, 0.91]]}, {"site": "Ru", "mean": 5.59, "tensor": [[6.55, 0, 0], [0, 6.55, 0], [0, 0, 3.67]]}, {"site": "O", "mean": -2.11, "tensor": [[-3.35, -0.57, 0.83], [-0.48, -1.61, 0.04], [0.66, -0.19, -1.37]]}]}, "ground_state": {"method": "r²SCAN", "program": "dft", "energy_above_hull_meV_per_atom": 52, "magnetic_order": "antiferromagnetic"}, "notes_on_the_results": {"notes": ["Where the gap without exact exchange is narrow or closed, as it is here, HSE06's electronic permittivity can be far off.", "The remaining notes are on the crystal's structure and ground state.", "A distortion to a lower symmetry strains the crystal by up to 2.6% and shifts atoms by up to 0.09 Å, which is averaged out in the structure that is given.", "Without a U, the gap in r²SCAN of a compound with moments on an open d shell can be several times too narrow.", "The ground state leaves out spin–orbit coupling, which is strong on Ru, and can change or remove the moments, and with them the order and any gap."]}, "run_times": {"this_property": ["HSE06 single point (36 atoms, 20 k-points, spin-polarised): 66 s on 16 vCPUs (Intel Xeon).", "HSE06 DFPT permittivity and Born charges with their ground state (36 atoms, 20 k-points, further k-points of its own for the field's response, spin-polarised): 14 min on 32 vCPUs (AMD EPYC).", "Together these used 7.7 vCPU-hours."]}}